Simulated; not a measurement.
{"formula": "LaFe2Al8", "space_group": "Pbam", "property": "surface energy and work function", "of": {"face": "(1 0 0)", "termination": "Al, with 2 Al at 0.81 Å beneath it as cut"}, "method": {"name": "r²SCAN on a slab", "program": "dft", "known_error": "In our r²SCAN tests on four faces of Fe and Ni, work functions were 0.25 to 1.0 eV too low, and Fe's mean surface energy matched measurement; other magnets' are untested."}, "notes": ["The slab was started in the crystal's magnetic order, and no other was tried at the face.", "The surface stress is rough: in our test on one face of a metal, it went from 0.8 to 1.9 N/m with the mesh and the thickness.", "The moments are sizes, for each element's outermost atoms, however deep those lie. Each is within a sphere whose radius is about 0.4 of its atom's shortest bond, so a change in that bond at the face changes the value by that alone.", "The cut breaks 20.6 Al–Al (2.73 to 2.99 Å), 17.1 La–Al (3.18 to 3.23 Å) and 3.4 Fe–Al (2.43 Å) bonds per nm², for the two new faces together.", "The slab is bare and stoichiometric. A learned potential (PET-OMat) chose its cut and starting positions, from which r²SCAN relaxed it. A reconstruction may have been missed, and no other thickness was tried.", "The remaining notes are on the crystal's structure and ground state.", "r²SCAN can give a metal moments that are too large, or that the real one lacks, and can choose the wrong order."], "structure": {"cell": {"a": 12.528, "b": 14.334, "c": 4.068}, "sites": [["La", "4g", 0.1599, 0.1812, 0], ["Fe", "4g", 0.0314, 0.5868, 0], ["Fe", "4g", 0.1478, 0.9014, 0], ["Al", "2a", 0, 0, 0], ["Al", "2d", 0, 0.5, 0.5], ["Al", "4g", 0.0929, 0.7451, 0], ["Al", "4g", 0.1679, 0.4532, 0], ["Al", "4h", 0.0272, 0.8678, 0.5], ["Al", "4h", 0.0479, 0.3215, 0.5], ["Al", "4h", 0.1578, 0.6199, 0.5], ["Al", "4h", 0.1676, 0.0056, 0.5], ["Al", "4h", 0.2325, 0.828, 0.5]], "relaxed_in": "r²SCAN", "starting_structure": "a calculated one from the Materials Project", "slab": {"atoms": 88, "thickness_A": 12.5, "surface_cell": {"a": 8.14, "b": 14.33, "gamma": 90.0}}}, "values": {"surface_energy_J_per_m2": 1.43, "work_function_eV": 3.81, "tensile_surface_stress_averaged_over_directions_N_per_m": 1.2, "outer_atoms_move_out_from_slab_middle_A": {"Al": -0.04}, "moment_within_spheres_of_topmost_atoms_μB": {"Fe": 2.13}, "their_moment_within_spheres_in_the_crystal_μB": {"Fe": 0.95}}, "ground_state": {"method": "r²SCAN", "program": "dft", "energy_above_hull_meV_per_atom": 0, "magnetic_order": "antiferromagnetic"}, "run_times": {"this_property": ["The learned potential PET-OMat, first guess at the structure, which DFT may not use (88 atoms): 9 s on 4 vCPUs (Intel Xeon).", "The learned potential PET-OMat, screening and relaxations of candidate slabs, 5 runs: from 9 s (at most 96 atoms) to 5.9 min (at most 200 atoms, 4 faces) on 16 vCPUs (AMD EPYC), summing to 16 min.", "r²SCAN relaxation in a fixed cell, 3 runs (88 atoms, 15 k-points, spin-polarised, cell with vacuum): from 2.0 min to 3.0 min (both of those: 6 steps) on 16 vCPUs (AMD EPYC), summing to 7.4 min.", "r²SCAN relaxation in a fixed cell, 2 runs (176 atoms, 10 k-points, spin-polarised, cell with vacuum): 5.9 min (6 steps) and 8.3 min (7 steps) on 32 vCPUs (AMD EPYC).", "r²SCAN single point, 7 runs (spin-polarised): from 2.8 min (88 atoms, 175 k-points) to 14 min (176 atoms, 21 k-points, cell with vacuum) on 16 vCPUs, summing to 49 min.", "r²SCAN single point (176 atoms, 21 k-points, spin-polarised, cell with vacuum): 12 min on 32 vCPUs (AMD EPYC).", "Together these used 33 vCPU-hours.", "These runs were for 5 cuts of its faces together."]}}